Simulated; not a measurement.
{"formula": "C10H8O6Pb", "space_group": "C2/c", "property": "orbital make-up of the electronic states", "method": {"name": "r²SCAN+rVV10, with Löwdin's projections of the states", "program": "our DFT code", "known_error": "In our tests on 61 crystals, our DFT code and VASP agreed within 0.05 eV on a centre and 1 point on a share nine times in ten, but another choice of orbitals often changes a share by 10 to 60% of itself, and typically moves a centre by 0.1 eV, or by 0.3 for an early metal's d and 0.7 for a metal's p."}, "notes": ["Our DFT code projects the states on free atoms' orbitals, made orthogonal by Löwdin's method, and our own script averages over energy, so counts and shares are approximate.", "A shell's centre is the mean energy of the middle 80% of its filled states, over all its element's atoms, and its marks are the means around their 10% and 90% points. Its count includes its share of the bonds, so a formally empty shell has one too.", "What a shell has below the lowest energy that is counted, as in the 2s bands of N, O and F, is left out, so its count can be short.", "Energies are from the valence-band top, and states are counted down to −12 eV, or −17 for Pb 6s. A shell may have gaps between its marks, so its centre is a mean and needn't be a level. Weight in a distant band can pull a mark far out, and the centre too.", "The shares of the highest filled and the lowest empty state are means over any states that are degenerate with them. Those within 0.3 eV can differ, since a flatter band nearby can outweigh that state.", "The rest of the states lies in shells that aren't named, such as most elements' outer s, or in no orbital, as between the atoms.", "These states are calculated without spin–orbit coupling, which would split Pb 6p.", "The remaining notes are on the crystal's structure and ground state.", "The gap in r²SCAN+rVV10 is typically 20 to 30% too narrow, by our tests."], "values": {"filled_shells": {"Pb 6s": {"electrons_per_atom": 1.9, "centre_eV": -5.09, "lower_mark_eV": -8.3, "upper_mark_eV": -0.8}, "Pb 6p": {"electrons_per_atom": 0.9, "centre_eV": -3.34, "lower_mark_eV": -7.1, "upper_mark_eV": -0.5}, "H 1s": {"electrons_per_atom": 0.6, "centre_eV": -5.45, "lower_mark_eV": -9.3, "upper_mark_eV": -1.9}, "C 2p": {"electrons_per_atom": 2.6, "centre_eV": -4.64, "lower_mark_eV": -9.0, "upper_mark_eV": -0.7}, "O 2p": {"electrons_per_atom": 4.7, "centre_eV": -3.18, "lower_mark_eV": -7.5, "upper_mark_eV": -0.5}}, "shares_within_0.3_eV_of_the_valence_band_top_percent": {"O 2p": 47, "C 2p": 44, "Pb 6s": 3, "H 1s": 2, "Pb 6p": 2, "the rest": 3}, "shares_within_0.3_eV_of_the_conduction_band_bottom_percent": {"C 2p": 81, "Pb 6p": 6, "O 2p": 5, "H 1s": 1, "the rest": 7}, "shares_of_the_highest_filled_state_percent": {"C 2p": 63, "O 2p": 32, "H 1s": 2, "Pb 6p": 1, "the rest": 2}, "shares_of_the_lowest_empty_state_percent": {"C 2p": 86, "O 2p": 5, "H 1s": 1, "the rest": 8}}, "structure": {"cell": {"a": 10.048, "b": 9.712, "c": 9.966, "beta": 100.13}, "sites": [["Pb", "4e", 0, 0.2398, 0.25], ["H", "8f", 0.0995, 0.183, 0.6593], ["H", "8f", 0.1489, 0.1757, 0.923], ["H", "8f", 0.1598, 0.4271, 0.9469], ["H", "8f", 0.1746, 0.3554, 0.5346], ["C", "8f", 0.0554, 0.1028, 0.5896], ["C", "8f", 0.0832, 0.0997, 0.9578], ["C", "8f", 0.1394, 0.0032, 0.5476], ["C", "8f", 0.1816, 0.4879, 0.7467], ["C", "8f", 0.2103, 0.4901, 0.4006], ["O", "8f", 0.1198, 0.4199, 0.1707], ["O", "8f", 0.1588, 0.3608, 0.4331], ["O", "8f", 0.2224, 0.3768, 0.7042]], "relaxed_in": "r²SCAN+rVV10", "starting_structure": "a measured one from the Crystallography Open Database"}, "ground_state": {"method": "r²SCAN+rVV10", "program": "our DFT code", "energy_above_hull_meV_per_atom": 173, "magnetic_order": "none"}, "run_times": {"this_property": ["Our DFT code, r²SCAN+rVV10 single point with density of states (50 atoms, 48 k-points, 384-point k-mesh for the density of states): 75 s on 16 vCPUs (AMD EPYC)."]}}